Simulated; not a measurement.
{"formula": "K2LiVSe4", "space_group": "Fddd", "property": "electric field gradients and quadrupole couplings", "method": {"name": "r²SCAN+rVV10", "program": "dft", "known_error": "In our tests on 74 crystals, 83 quadrupole couplings of various elements lay typically 10% from the measured ones, and within 25% four times in five, though small ones can be far off."}, "notes": ["The gradients are for atoms at rest. Vzz is the tensor's principal value of largest size. A coupling is the size of eQVzz/h, for the isotope's tabulated quadrupole moment Q (Stone, IAEA, INDC(NDS)-0833, 2021).", "The remaining notes are on the crystal's structure and ground state.", "The gap in r²SCAN+rVV10 is typically 20 to 30% too narrow, by our tests."], "structure": {"origin_choice": 2, "cell": {"a": 6.006, "b": 13.003, "c": 22.859}, "sites": [["K", "16g", 0.125, 0.125, 0.4444], ["Li", "8a", 0.125, 0.125, 0.125], ["V", "8b", 0.125, 0.125, 0.625], ["Se", "32h", 0.0937, 0.2734, 0.9324]], "relaxed_in": "r²SCAN+rVV10", "starting_structure": "a calculated one, made by putting other elements into a structure from the Materials Project or the Crystallography Open Database and relaxing it with the learned potential PET-OMat"}, "values": {"sites": {"K": {"Vzz_1e21_V_per_m2": 0.79, "asymmetry": 0.42, "isotope": "39K", "quadrupole_coupling_size_MHz": 1.15, "highest_NQR_line_MHz": 0.592}, "Li": {"Vzz_1e21_V_per_m2": -0.052, "asymmetry": 0.43, "isotope": "7Li", "quadrupole_coupling_size_MHz": 0.05, "highest_NQR_line_MHz": 0.026}, "V": {"Vzz_1e21_V_per_m2": -0.76, "asymmetry": 0.56, "Vzz_axis": "along b", "isotope": "51V", "quadrupole_coupling_size_MHz": 0.958, "highest_NQR_line_MHz": 0.199}, "Se": {"Vzz_1e21_V_per_m2": 3.44, "asymmetry": 0.36}}}, "ground_state": {"method": "r²SCAN+rVV10", "program": "dft", "energy_above_hull_meV_per_atom": 0, "magnetic_order": "none"}, "notes_on_the_results": {"notes": ["By Löwdin's projections, V's d orbitals hold 3.78 electrons, and dxy + dx²−y² − (dxz + dyz)/2 − dz² is −0.05, with z along the axis of Vzz. These counts move charge from anions to cations, so they compare only between sites with like neighbours, and to about 0.03 electron. A positive imbalance makes Vzz more positive, but uneven p orbitals, which aren't counted, often outweigh it."]}, "run_times": {"this_property": ["r²SCAN+rVV10 single point with electric field gradients (16 atoms, 96 k-points): 16 s on 16 vCPUs (Intel Xeon).", "r²SCAN+rVV10 single point (16 atoms, 96 k-points): 20 s on 16 vCPUs (Intel Xeon).", "Together these used 9.6 vCPU-minutes."]}}